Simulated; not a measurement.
{"formula": "PbGaSbO6", "space_group": "P-31c", "property": "band gap", "method": {"name": "HSE06, without phonons or spin–orbit coupling, but for the values that name the coupling", "program": "dft", "known_error": "In our tests on 31 oxides and halides of Zn, Cd, Ga, In, Ge, Sn or Sb, HSE06's gap was nearly always narrower than the measured one, by 0.55 eV on average."}, "notes": ["HSE06's band edges were sought on its k-mesh, at points where the ground state's bands lie at or near their edges, and where its own levels pointed to a narrower gap. So a place that symmetry doesn't fix is usually taken from those bands, and is only rough.", "The change that spin–orbit coupling makes to the gap is from HSE06 made self-consistent with it.", "Coordinates of k are in the reciprocal axes of the conventional cell."], "values": {"band_gap_eV": 1.47, "gap_type": "indirect", "valence_top_at": "near k = (0.2, 0, 0)", "conduction_bottom_at": "Γ", "least_direct_gap_eV": 1.52, "least_direct_gap_at": "Γ", "band_gap_with_spin_orbit_eV": 1.5, "least_direct_gap_with_spin_orbit_eV": 1.55}, "structure": {"cell": {"a": 5.154, "c": 9.181}, "sites": [["Pb", "2b", 0, 0, 0], ["Ga", "2c", "1/3", "2/3", 0.25], ["Sb", "2d", "2/3", "1/3", 0.25], ["O", "12i", 0.0012, 0.3553, 0.1338]], "relaxed_in": "r²SCAN", "starting_structure": "a calculated one from the Alexandria database"}, "ground_state": {"method": "r²SCAN", "program": "dft", "energy_above_hull_meV_per_atom": 22, "band_gap_eV": 0.44, "band_gap_with_spin_orbit_eV": 0.47, "magnetic_order": "none"}, "notes_on_the_results": {"notes": ["At their nearest, the two edges' k-points lie 0.28 Å⁻¹ apart.", "The coupling changes the ground state's gap by at most a third, and on average narrows its direct gaps by under a third of the least one, so the bands are taken not to be inverted by it."]}, "run_times": {"this_property": ["HSE06 single point with band energies (18 atoms, 75 k-points, bands at 4 k-points): 66 s on 16 vCPUs (Intel Xeon).", "HSE06+SOC single point with band energies (18 atoms, 75 k-points, bands at 1 k-point): 2.8 min on 32 vCPUs (Intel Xeon).", "Together these used 1.8 vCPU-hours."]}}